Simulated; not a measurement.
{"formula": "Mg2PdSi", "space_group": "R3m", "property": "Bader charges", "method": {"name": "r²SCAN, with Bader's analysis of the density", "program": "our DFT code", "known_error": "In our tests on over 100 crystals, our DFT code's and VASP's mean charges of an element differed by 0.01 e in the median, and by about 0.3 e at most, in perchlorates, where our DFT code's match a calculation with all the electrons."}, "notes": ["A Bader charge is not an oxidation state: in a salt it's usually smaller, and in an alloy it also counts how the atoms share the space.", "Our own script averages the atoms' charges, and gives any maximum of the density on a bond between two like atoms of a non-metal or metalloid to those atoms.", "Electrons between the atoms, as in an electride, count as an atom's unless the density has a maximum there."], "caution": "The crystal's structure or ground state is in some doubt; see the notes after the results.", "structure": {"cell": {"a": 4.279, "c": 13.334}, "sites": [["Mg", "3a", 0, 0, 0], ["Mg", "3a", 0, 0, 0.2125], ["Pd", "3a", 0, 0, 0.4238], ["Si", "3a", 0, 0, 0.7812]], "relaxed_in": "r²SCAN", "starting_structure": "a calculated one from the Alexandria database"}, "values": {"mean_charges_e": {"Mg": 1.53, "Pd": -1.94, "Si": -1.13}, "mean_basin_volumes_Å3": {"Mg": 6.7, "Pd": 30.1, "Si": 26.8}}, "ground_state": {"method": "r²SCAN", "program": "our DFT code", "energy_above_hull_meV_per_atom": 51, "magnetic_order": "none"}, "notes_on_the_results": {"notes": ["The remaining notes are on the crystal's structure and ground state.", "Another structure of this formula, one built by analogy with a form of Mg₂PtSi, in space group P6_3/mmc, lies 12 meV per atom below the crystal."]}, "run_times": {"this_property": ["Our DFT code, r²SCAN single point with Bader charges (4 atoms, 3,125 k-points): 34 s on 4 vCPUs (Intel Xeon)."]}}